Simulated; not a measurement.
{"material": "amorphous Zn₆₉In₂₄W₇ oxide", "nominal_atomic_percent": {"In": 10.62, "O": 55.75, "W": 3.1, "Zn": 30.53}, "how_its_cells_were_made": "The learned potential PET-MAD-S 1.6 cooled 6 melts of about 97 atoms (starting temperature 2800 to 3300 K) at 61 to 210 K/ps, with its pressure corrected to DFT's, to 45% of their starting temperature, and then to 300 K in a few ps. VASP, in r²SCAN+rVV10 without spin, then relaxed each glass's atoms and volume at 0 K. Springs kept the hot anions from pairing. So fast a quench leaves more disorder than a real glass has, and the composition may really crystallise or unmix.", "cells": 6, "density": {"method": "The volume that VASP's r²SCAN+rVV10 gave after the learned potential's quench.", "known_error": "It was 4% from the measured density (root mean square) in 45 oxide glasses and dense films.", "g_per_cm3": 6.15}, "thermal_conductivity": {"method": "Calculated by the harmonic theory of Allen and Feldman, in r²SCAN+rVV10 without spin, by our plane-wave PAW DFT code. That relaxed each cell's atoms again at its volume, to 0.003 eV/Å, and found its force constants by perturbation theory, at 500 eV and Γ. They were interpolated to 4×4×4 wavevectors, with the long-ranged forces of the Born charges. A mode's diffusivity sums its couplings to the others by the heat flux, and we gave that sum's delta function a Gaussian's standard deviation of 0.89 to 0.97 meV, which is four spacings of the lower half of the modes. The modes have Bose–Einstein statistics, and the structure is frozen at every temperature. Anharmonicity, the long free paths of sound waves, any electrons' heat and a film's interfaces are left out.", "known_error": "It usually reads low, and it failed its check on films. For about 55 bulk oxide glasses at room temperature, it gave a median 0.8 of the measured value, and 0.65 to 1.1 for eight in ten. About a quarter of those were measured as diffusivities, which we multiplied by our own heat capacities. For 19 oxide and nitride films the median was 0.8 too, but that range was 0.5 to 1.6, and it predicted the changes between one laboratory's films no better than assuming none. In–Zn and In–Ga–Zn oxides read 0.45 to 0.75, and no oxide of Hf or Zr could be checked. Other temperatures are nearly unchecked, and the cold values can be much lower still, as Si₃N₄'s was at 100 K.", "numerical_tests": "In tests on three to fourteen oxide cells each, other k-points, a higher cutoff or HSE06 moved the value at 300 K by under 2%. Twice the atoms moved Al₂O₃'s by 2%, and SiO₂'s by −1 ± 8%. VASP's force constants, with our own sum, agreed within 3% in two cells.", "cautions": ["Some of these results are doubtful; see the notes after them."], "at_300_k_w_per_m_k": 0.726, "its_standard_error_over_the_cells": 0.02, "by_cell_at_300_k_w_per_m_k": {"1": 0.756, "2": 0.756, "3": 0.662, "4": 0.744, "5": 0.75, "6": 0.689}, "thermal_diffusivity_at_300_k_mm2_per_s": 0.278, "by_temperature_w_per_m_k": {"100 K": 0.439, "150 K": 0.558, "200 K": 0.637, "250 K": 0.69, "300 K": 0.726, "400 K": 0.77, "500 K": 0.793, "600 K": 0.806}, "notes_on_the_results": {"cautions": ["In cell 2, the Bragg reflections are near or over our limit for a glass, so there may be some crystalline order."]}}, "minimum_thermal_conductivity": {"method": "Cahill and Pohl's formula, for comparison, with the speeds of sound from Voigt's averages of VASP's r²SCAN+rVV10 elastic constants. For those a learned potential proposed how the ions follow a strain.", "known_error": "For about 75 oxides and nitrides, the value at 300 K was a median 1.0 times the measured one, and 0.7 to 1.6 for eight in ten. Such cells' Young's moduli average about a fifth under the measured ones, so the speeds are probably a tenth low.", "longitudinal_and_transverse_speeds_km_per_s": [4.77, 2.3], "at_300_k_w_per_m_k": 0.87, "at_high_temperature_w_per_m_k": 0.96}, "thermodynamics": {"method": "Our harmonic sums over the same r²SCAN+rVV10 modes of our DFT code, at constant volume.", "known_error": "They weren't checked against measurements. They leave out anharmonicity, expansion, the glass transition and the configurational entropy.", "heat_capacity_j_per_g_k": {"100 K": 0.205, "150 K": 0.287, "200 K": 0.349, "250 K": 0.393, "300 K": 0.425, "400 K": 0.464, "500 K": 0.486, "600 K": 0.5}, "vibrational_entropy_at_300_k_j_per_k_and_mole_of_atoms": 23.4, "zero_point_energy_mev_per_atom": 59.7}, "vibrations": {"method": "Our sums over the same harmonic r²SCAN+rVV10 modes and Allen–Feldman diffusivities of our DFT code, with the cells pooled. A participation ratio is 1 where all atoms share a mode's energy equally.", "known_error": "They weren't checked against measurements. In four cells of various glasses, VASP's wavenumbers agreed within about 5 cm⁻¹ (root mean square). So small a cell describes the lowest band poorly, and overstates a localised mode's participation ratio.", "columns": ["per cent of the modes", "their mean diffusivity in mm²/s", "per cent of the conductivity at 300 K", "their mean participation ratio at Γ", "per cent of the infrared intensity at Γ, by the Born charges of every cell"], "by_wavenumber_per_cm": {"0 to 50": [2.5, 0.674, 7.6, 0.21, 0.4], "50 to 100": [11.5, 0.4, 20.5, 0.32, 1.3], "100 to 150": [13.6, 0.358, 21.3, 0.35, 2.5], "150 to 200": [9.8, 0.32, 13.3, 0.38, 3.4], "200 to 250": [8.5, 0.245, 8.6, 0.37, 4.1], "250 to 300": [6.5, 0.158, 4.0, 0.31, 7.2], "300 to 350": [5.8, 0.178, 3.8, 0.25, 11.6], "350 to 400": [6.5, 0.211, 4.7, 0.24, 14.9], "400 to 450": [6.5, 0.206, 4.3, 0.24, 14.7], "450 to 500": [6.5, 0.208, 4.0, 0.23, 10.5], "500 to 550": [6.0, 0.201, 3.3, 0.22, 7.4], "550 to 600": [6.0, 0.162, 2.4, 0.17, 5.3], "600 to 650": [4.5, 0.113, 1.2, 0.11, 3.4], "650 to 700": [2.3, 0.065, 0.3, 0.06, 2.8], "700 to 750": [1.0, 0.123, 0.2, 0.05, 3.4], "750 to 800": [0.8, 0.14, 0.2, 0.04, 3.0], "800 to 850": [0.8, 0.07, 0.1, 0.05, 2.5], "850 to 900": [0.6, 0.015, 0.0, 0.03, 1.0], "900 to 950": [0.2, 0.002, 0.0, 0.05, 0.1], "950 to 1000": [0.2, 0.012, 0.0, 0.03, 0.3]}}, "dielectric_response": {"method": "Perturbation theory in r²SCAN+rVV10 by our DFT code, on a shifted 2×2×2 mesh, with the ions' part from the harmonic modes at Γ. One soft mode can dominate that part in a cell, so these are medians over every cell.", "known_error": "These weren't themselves checked against measurements. In 356 oxide cells both constants were a median 2% above those of a method in VASP, whose static constant erred by about 25% against measured oxides. That one was 1.6 to 1.8 times too high for five of nine films with much La or Zr, and only 0.4 to 0.6 of the four highest measured constants, those of Nb₂O₅, SrTa₂O₆, LaLuO₃ and a bismuth borate.", "electronic_dielectric_constant": 4.39, "static_dielectric_constant": 15.9, "mean_born_charges_e": {"In": 3.21, "O": -2.11, "W": 5.71, "Zn": 2.14}}, "notes_on_the_results": {"remarks": ["1 of the 6 melts showed Bragg peaks at first, and ended amorphous only when cooled again, faster."]}, "run_times": ["r²SCAN+rVV10 relaxation, perturbation theory with a field and Allen–Feldman sums in our DFT code, 6 runs (95 to 104 atoms): 530 to 767 s each on 16 vCPUs (AMD EPYC)."]}